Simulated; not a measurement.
{"formula": "CoInZrSe3", "space_group": "Cmcm", "property": "magnetic ground state among collinear orders", "method": {"name": "r²SCAN", "program": "dft", "known_error": "On insulators without a U in our tests, it told rightly whether a magnet has a net moment or is an antiferromagnet in 124 of 135, missed measured ordered moments by 0.4 μB on average, and gave an order to 9 of 22 that really have none. Its competing phases and elements may have used any of our builds. Put on one zero, their energies agreed within 0.13 meV per atom in nine of ten, but about one magnetic run in fifty ended in another state."}, "notes": ["The moments are spins alone, and a site's is that within a sphere whose radius is about 0.4 of its atom's shortest bond.", "r²SCAN's large moments can open a gap in a chalcogenide or pnictide of Fe, Co or Ni that is really a metal, as FeSe is, though a real gap may also be over twice as wide.", "r²SCAN puts the magnetic metals Cr, Fe and Co too low in energy beside many of their compounds, so this crystal's energy above the hull may be too high."], "caution": "Some of these results are doubtful; see the notes after them.", "values": {"magnetic_order": "antiferromagnetic", "kind_of_order_is_decided_in_this_method": true, "net_moment_μB_per_formula_unit": 0.0, "site_moments_μB": {"Co": [1.81, -1.81]}, "list_of_orders": [{"order": "the ground state's order (spins opposed in all of the Co–Co pairs at 3.81 Å, none at 5.21 Å and half at 7.52 Å)", "energy_meV_per_magnetic_atom": -29}, {"order": "spins opposed in all of the Co–Co pairs at 3.81 Å, half at 5.21 Å and half at 7.52 Å", "energy_meV_per_magnetic_atom": -21}, {"order": "spins opposed in all of the Co–Co pairs at 3.81 Å, all at 5.21 Å and half at 7.52 Å", "energy_meV_per_magnetic_atom": -12.2}, {"order": "spins opposed in none of the Co–Co pairs at 3.81 Å, none at 5.21 Å and all at 7.52 Å", "energy_meV_per_magnetic_atom": -4.6}, {"order": "parallel spins", "energy_meV_per_magnetic_atom": 0}]}, "structure": {"cell": {"a": 3.798, "b": 14.534, "c": 10.143}, "sites": [["Co", "4c", 0, 0.4581, 0.25], ["In", "4c", 0, 0.7427, 0.25], ["Zr", "4a", 0, 0, 0], ["Se", "4c", 0, 0.0656, 0.25], ["Se", "8f", 0, 0.3705, 0.0513]], "relaxed_in": "r²SCAN", "starting_structure": "a calculated one from the Open Quantum Materials Database"}, "ground_state": {"method": "r²SCAN", "program": "dft", "energy_above_hull_meV_per_atom": 105}, "notes_on_the_results": {"notes": ["By their coarse meshes of k-points, the list's energies can be several meV off.", "Spins are opposed in all of the Co–Co pairs at 3.80 Å and in none at 5.22 Å. The spins form alternating (110) layers, 3.7 Å apart.", "This is the lowest state found from ten collinear starts. The list's distances and energies, per Co, are from rougher runs with fewer k-points, on the structure relaxed from parallel spins. With the two compared states relaxed and with the full k-points, this state lies 30 meV per Co below parallel spins. The list leaves out further states, from −2.2 up. In the list, the states at −4.6 and 0 are metals."]}}